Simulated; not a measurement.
{"formula": "W5Mo", "space_group": "Cmmm", "property": "optical response and colour of a metal", "method": {"name": "r²SCAN", "program": "dft", "known_error": "In our tests on 21 metals, its reflectance near 633 nm missed the measured one by 4 percentage points in the median, but by 19 to 28 in copper, TiN and AuAl₂, and in an earlier test by 38 in VN."}, "notes": ["The spectrum is that of independent particles, without local fields or spin–orbit coupling. The free electrons' damping isn't calculated, but taken as 0.1 eV. The transitions between bands are smeared by 0.1 eV, and their lifetimes, which would smooth peaks and dips, are left out.", "A reflectance is a flat surface's at normal incidence, and the colour is that of its mirror reflection in daylight. They and ε are means over polarisations. The film is free-standing and has that mean ε, and the sunlight is AM1.5G. The sphere is far smaller than the wavelength, and a value for a range is a mean over photon energy.", "The lowest plasmon is taken as the first energy at which ε₁ rises through zero with an ε₂ under 2, or under 5 if that zero is sharp. The strongest peak of energy loss can lie far higher. Over 8 eV ε₁ often grazes zero, so the plasmon can be many eV wide, and another zero could have counted. Its energy hasn't been tested against measurement."], "structure": {"cell": {"a": 3.166, "b": 13.433, "c": 4.478}, "sites": [["W", "2a", 0, 0, 0], ["W", "4i", 0, 0.3335, 0], ["W", "4j", 0, 0.1666, 0.5], ["Mo", "2c", 0.5, 0, 0.5]], "relaxed_in": "r²SCAN", "starting_structure": "a calculated one from the Alexandria database"}, "values": {"unscreened_plasma_energy_of_free_electrons_eV": 7.27, "least_unscreened_plasma_energy_over_polarisations_eV": 7.17, "polarisation_of_plasmon_and_onset": "none, as they are those of the mean ε", "lowest_plasmon_eV": 10.39, "interband_onset_eV": null, "reflectance_percent": {"450 nm": 52, "550 nm": 56, "633 nm": 55, "650 nm": 55}, "permittivity_at_633_nm": {"ε1": 6.5, "ε2": 27}, "interband_ε2": {"0.5 eV": 21, "0.75 eV": 28, "1 eV": 21, "1.25 eV": 17, "1.5 eV": 19, "2 eV": 26, "3 eV": 21, "5 eV": 22}, "colour_CIELAB": {"L*": 80, "a*": -2, "b*": 3, "C*": 4}, "sunlight_absorbed_by_an_opaque_piece_percent": 38, "daylight_through_a_10_nm_film_percent": 16, "width_of_hyperbolic_range_eV": 0.0, "absorption_of_a_small_sphere_in_water_um2_per_um3": {"400 to 700 nm": 10, "700 to 1350 nm": 5.5}, "mean_interband_ε2_from_800_to_2500_nm": 21}, "ground_state": {"method": "r²SCAN", "program": "dft", "energy_above_hull_meV_per_atom": 8, "magnetic_order": "none"}, "notes_on_the_results": {"notes": ["The DFT code found the electrons' ground state again for the spectrum, with its own PAW datasets, at the structure that an earlier build had relaxed. Since the spectrum nears the absorption edge of a shell in those datasets' cores, the DFT code then generated new datasets on the fly, with more valence electrons, and repeated the SCF. The spectrum is from those. The spectrum's ε₁ includes, at each photon energy, the part from the empty bands above those that are summed, and from the atoms' cores where their datasets allow that.", "The free electrons' plasma energy is 7.27 eV (7.3 along a, 7.2 along b and 7.3 along c). The mean ε₁ first rises through zero at 1.47 eV, but with an ε₂ of 20 that is too damped to count as a plasmon. The lowest zero that is sharp, or has little loss, is the plasmon at 10.39 eV.", "Up to 8 eV, the mean ε₂ of the transitions between bands has local peaks of 27 at 2.1 eV and 28 at 5.5 eV. It is already over 1 at 0.3 eV, the lowest energy that is looked at, so no onset is given. A clear window, in which it stays under 1 just above the plasmon, is looked for only where the plasmon lies under 5 eV.", "The absorption of a small sphere of it in water has no strong, clear peak between 0.5 and 5 eV, but rises to 22 μm² per μm³ by 5 eV. The sphere's plasmon needs ε₁ near −3.5 and a small ε₂."]}, "run_times": {"this_property": ["r²SCAN single point with independent-particle optics (6 atoms, 756 k-points, 64 empty bands, k·p interpolation between 378 of the k-points): 2.3 min on 16 vCPUs (Intel Xeon)."]}}